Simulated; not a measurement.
{"formula": "Rb2MnFe(CN)6", "space_group": "R-3m", "property": "magnetic ground state among collinear orders", "method": {"name": "r²SCAN", "program": "dft", "known_error": "On insulators without a U in our tests, it told rightly whether a magnet has a net moment or is an antiferromagnet in 124 of 135, missed measured ordered moments by 0.4 μB on average, and gave an order to 9 of 22 that really have none. Its competing phases and elements may have used any of our builds. Put on one zero, their energies agreed within 0.13 meV per atom in nine of ten, but about one magnetic run in fifty ended in another state."}, "notes": ["The moments are spins alone, and a site's is that within a sphere whose radius is about 0.4 of its atom's shortest bond."], "caution": "Some of these results are doubtful; see the notes after them.", "values": {"magnetic_order": "antiferromagnetic", "kind_of_order_is_decided_in_this_method": false, "net_moment_μB_per_formula_unit": 0.0, "site_moments_μB": {"Mn": [4.2, -4.2]}, "list_of_orders": [{"order": "parallel spins", "energy_meV_per_magnetic_atom": 0}, {"order": "the ground state's order (spins opposed in half of the Mn–Mn pairs at 7.40 Å)", "energy_meV_per_magnetic_atom": 0.7}, {"order": "spins opposed in 2/3 of the Mn–Mn pairs at 7.40 Å", "energy_meV_per_magnetic_atom": 0.9}]}, "structure": {"cell": {"a": 7.451, "c": 17.841}, "sites": [["Rb", "6c", 0, 0, 0.2412], ["Mn", "3a", 0, 0, 0], ["Fe", "3b", 0, 0, 0.5], ["C", "18h", 0.1193, 0.8807, 0.5597], ["N", "18h", 0.1382, 0.8618, 0.0712]], "relaxed_in": "r²SCAN", "starting_structure": "a calculated one from the Materials Project"}, "ground_state": {"method": "r²SCAN", "program": "dft", "energy_above_hull_meV_per_atom": 40}, "notes_on_the_results": {"notes": ["By their coarse meshes of k-points, the list's energies can be several meV off.", "The crystal's relaxation began in space group Fm-3m with 16 atoms in the primitive cell, and didn't keep that symmetry.", "The magnetic order is undecided, since the lowest states are too close to rank with confidence. One of them has a net moment of 5.0 μB per formula unit, and the values are for another. Spins are opposed in all of the Mn–Mn pairs at 7.34 Å and in none at 7.45 Å. The spins form alternating (001) layers, 5.9 Å apart. In the usual cubic axes of the undistorted crystal, they are (111) layers. With its spins parallel, the net moment is 5.00 μB per formula unit, which counts the spin outside the spheres too. The spins lie 7.4 Å or more apart and hardly couple, so they would be paramagnetic at all but the lowest temperatures.", "This is the lowest state found from 16 collinear starts. The list's distances and energies, per Mn, are from rougher runs with fewer k-points, on one structure from earlier in the search, far from the final one. With the two compared states relaxed and with the full k-points, this state lies 0.3 meV per Mn below parallel spins. In the rougher runs, an opposed order at +0.7 meV per Mn has a gap in r²SCAN that is 0.05 eV wider than parallel spins'.", "The starting structure's symmetry leaves electrons in a partly filled degenerate level, which this order's lower symmetry splits. Parallel spins weren't found with the same distortion, so the small difference between the two may hold more than a coupling of the spins.", "Without a U, the gap in r²SCAN of a compound with moments on an open d shell can be several times too narrow."]}}